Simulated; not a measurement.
{"material": "amorphous Zr₇₃Hf₂₇ oxynitride with 26% N", "family": "amorphous high-κ oxides", "design": {"base": "Zr", "second": "Hf", "second_percent": 27, "third": null, "third_percent": 0, "fourth": null, "fourth_percent": 0, "nitrogen": 26}, "nominal_atomic_percent": {"Hf": 9.75, "N": 16.61, "O": 47.28, "Zr": 26.35}, "method": "One cell of this glass, which learned potentials quenched from the melt and DFT then relaxed. One cell's values scatter about the glass's. Springs kept the hot anions from pairing. So fast a quench leaves more disorder than a real glass has, and the composition may really crystallise or unmix. VASP then calculated the cells in r²SCAN+rVV10 at one k-point, without spin. A cell counts as relaxed if no force is over 0.15 eV/Å. A learned potential proposes how the ions follow a strain or a field, and directions in which it slides are pinned. That can leave one cell's modulus a fifth too high. The moduli are Voigt's averages, an upper bound. Neighbours are counted within 1.32 times the cation's usual distance to its three nearest anions, and their means are over the cations. The mean bond length averages each kind of bond's median. The formation energy is from the elements' crystals and molecules, whose runs had their own cutoff and k-meshes, with no correction. The electrons' responses are plain r²SCAN's. The spectrum is of independent electrons on a finer mesh, with the empty bands raised by HSE06's shift. Tauc's line is fitted where α is 30,000 to 200,000 per cm, and no gap is given where it ends well below the cells' lowest transitions. The index is at 633 nm, from ε∞ in a finite field, with that spectrum's dispersion.", "check_against_measurements": {"summary": "Against measurements on dense films and bulk glasses of oxides and oxynitrides, this method's mean error, and its root-mean-square error in a change, were: density 1% low and 5% (45 cases); Young's modulus 18% low and 21% (29 cases); index 1% high and 3% (34 cases); dielectric constant κ 3% low and 37% (76 cases); Tauc gap 13% low and 23% (31 cases, and 1 with no value). Over amorphous materials of all sorts, they were 1% high and 2% for 50 bond lengths, and 1% high and 13% for 53 coordination numbers. No formation energy or thermal conductivity was compared.", "properties": {"density": {"bar": "met", "least_change_taken_as_resolved": "12%"}, "Young's modulus": {"bar": "missed, with an error in a change of 21% (23% among films), against a bar of 11% and 64% for predicting no change", "least_change_taken_as_resolved": "26%"}, "refractive index": {"bar": "missed, with an error in a change of 4.1% among films, against a bar of 3.5% and 19% for predicting no change", "least_change_taken_as_resolved": "7%"}, "dielectric constant κ": {"bar": "missed, with an error in a change of 37% (45% among films), against a bar of 15% and 90% for predicting no change", "least_change_taken_as_resolved": "57%"}, "Tauc gap": {"bar": "missed, with an error in a change of 23%, against a bar of 9% and 39% for predicting no change", "least_change_taken_as_resolved": "26%"}, "mean bond length": {"bar": "missed, with an error in a change of 2.7% among films, against a bar of 2% and 22% for predicting no change", "least_change_taken_as_resolved": "4%"}, "mean coordination number": {"bar": "missed, with an error in a change of 13% (15% among films), against a bar of 10% and 69% for predicting no change", "least_change_taken_as_resolved": "17%"}}}, "known_limit": "In the comparison with measurements, five of nine films with much La or Zr had a calculated κ of 1.6 to 1.8 times the measured one, though two of LaLuO₃ had a third too little. So a rise in κ that comes from adding either may not be real.", "atoms_in_the_cell": {"Hf": 10, "N": 16, "O": 46, "Zr": 25}, "density_g_per_cm3": 6.742, "youngs_modulus_gpa": 140.099, "mean_coordination": 6.143, "mean_bond_length_angstrom": 2.137, "formation_energy_ev_per_atom": -3.1, "static_dielectric_constant": 26.495, "refractive_index": 2.394, "tauc_gap_ev": 3.454, "bulk_modulus_gpa": 129.911, "shear_modulus_gpa": 53.057, "electronic_dielectric_constant": 5.413, "hse06_gap_between_levels_at_gamma_ev": 3.4, "failures": [], "structure_from_the_learned_potential": {"cubic_cell_side_angstrom": 10.816, "positions_angstrom": {"Hf": [[5.513, 10.349, 6.062], [8.732, 1.544, 6.973], [1.024, 5.014, 8.771], [0.011, 4.219, 0.812], [3.695, 8.345, 1.426], [2.343, 0.216, 6.594], [0.426, 1.104, 9.463], [0.911, 3.03, 6.243], [0.454, 10.084, 1.608], [3.075, 2.677, 10.037]], "N": [[1.038, 3.243, 10.056], [3.623, 6.983, 5.762], [2.183, 1.775, 4.943], [4.96, 1.627, 9.909], [3.021, 7.307, 3.091], [3.925, 3.847, 8.59], [10.013, 3.067, 2.407], [8.112, 6.066, 7.818], [4.306, 0.668, 7.419], [1.08, 1.542, 7.632], [7.588, 9.352, 0.99], [0.855, 9.619, 6.128], [1.87, 4.772, 6.822], [3.97, 3.884, 0.569], [6.986, 7.282, 2.98], [3.482, 10.012, 5.065]], "O": [[7.749, 3.276, 5.008], [8.481, 9.351, 4.056], [7.319, 1.346, 0.235], [1.929, 0.624, 2.295], [9.229, 0.959, 8.813], [1.759, 8.625, 0.845], [1.774, 3.506, 2.286], [4.786, 2.13, 2.484], [10.075, 0.448, 0.421], [1.418, 5.787, 1.288], [5.835, 8.896, 4.523], [6.742, 8.713, 6.781], [7.192, 3.488, 2.421], [0.712, 6.73, 4.537], [7.442, 6.556, 10.42], [3.849, 8.685, 10.24], [0.487, 9.688, 9.276], [2.574, 6.224, 9.433], [2.859, 9.422, 8.046], [9.082, 10.392, 6.585], [9.558, 7.84, 6.052], [8.705, 5.744, 5.092], [10.081, 8.348, 1.518], [5.393, 1.038, 4.67], [4.653, 4.765, 3.608], [9.051, 3.388, 0.077], [10.714, 4.1, 4.737], [6.149, 9.768, 9.241], [7.531, 3.269, 7.956], [5.231, 6.336, 8.284], [0.525, 7.124, 7.934], [9.674, 5.825, 2.217], [10.24, 0.496, 2.955], [6.214, 6.192, 5.562], [0.787, 9.126, 3.438], [8.643, 8.802, 9.004], [5.342, 3.75, 6.183], [7.445, 0.866, 2.951], [6.375, 4.224, 10.261], [4.408, 6.479, 0.979], [2.379, 0.67, 10.105], [10.25, 5.514, 10.055], [4.64, 9.94, 2.228], [6.836, 0.983, 6.862], [10.125, 1.571, 5.381], [10.239, 4.196, 7.451]], "Zr": [[8.179, 7.388, 1.349], [3.921, 5.268, 6.862], [0.811, 2.118, 3.358], [3.191, 4.961, 2.112], [10.207, 8.976, 7.646], [5.837, 2.696, 0.731], [8.319, 4.757, 9.534], [7.698, 7.752, 5.093], [7.328, 4.765, 6.449], [2.001, 8.245, 9.387], [3.599, 0.593, 3.579], [4.664, 5.431, 10.031], [0.605, 7.148, 2.524], [2.233, 8.279, 5.013], [8.936, 4.338, 3.535], [8.78, 1.623, 1.662], [5.449, 2.371, 7.97], [7.852, 10.397, 10.071], [10.554, 5.954, 6.125], [4.223, 10.545, 9.313], [4.908, 6.85, 4.116], [10.149, 10.283, 4.818], [5.894, 2.945, 4.014], [6.76, 9.797, 2.798], [6.98, 7.602, 8.487]]}}, "structure_relaxed_by_dft": {"cubic_cell_side_angstrom": 10.737, "positions_angstrom": {"Hf": [[5.454, 10.238, 6.064], [8.677, 1.557, 6.841], [1.046, 4.974, 8.714], [0.031, 4.21, 0.855], [3.695, 8.265, 1.402], [2.32, 0.219, 6.574], [0.371, 1.18, 9.389], [0.944, 3.04, 6.169], [0.45, 10.02, 1.515], [3.048, 2.65, 10.004]], "N": [[1.007, 3.218, 9.976], [3.629, 6.945, 5.709], [2.208, 1.804, 4.901], [4.895, 1.599, 9.897], [2.997, 7.225, 3.063], [3.867, 3.816, 8.528], [9.918, 3.046, 2.397], [8.079, 6.062, 7.745], [4.276, 0.674, 7.411], [0.991, 1.518, 7.53], [7.508, 9.326, 1.016], [0.869, 9.524, 6.088], [1.852, 4.796, 6.753], [3.961, 3.87, 0.581], [6.956, 7.143, 2.986], [3.466, 9.957, 5.061]], "O": [[7.774, 3.189, 5.021], [8.358, 9.316, 4.015], [7.244, 1.361, 0.199], [1.88, 0.629, 2.274], [9.122, 0.977, 8.716], [1.76, 8.534, 0.836], [1.71, 3.472, 2.249], [4.714, 2.131, 2.506], [9.937, 0.429, 0.356], [1.455, 5.753, 1.236], [5.78, 8.807, 4.478], [6.697, 8.64, 6.737], [7.124, 3.522, 2.419], [0.712, 6.669, 4.478], [7.315, 6.5, 10.346], [3.859, 8.552, 10.142], [0.464, 9.608, 9.242], [2.578, 6.164, 9.396], [2.845, 9.346, 7.99], [9.022, 10.329, 6.514], [9.522, 7.844, 5.937], [8.635, 5.709, 5.057], [10.0, 8.306, 1.486], [5.375, 0.948, 4.629], [4.605, 4.693, 3.641], [8.997, 3.337, 0.083], [10.619, 4.063, 4.712], [6.111, 9.694, 9.164], [7.525, 3.242, 7.909], [5.2, 6.282, 8.204], [0.51, 7.069, 7.89], [9.643, 5.771, 2.159], [10.115, 0.454, 2.874], [6.145, 6.118, 5.544], [0.798, 9.075, 3.382], [8.585, 8.726, 8.965], [5.343, 3.66, 6.149], [7.309, 0.981, 2.938], [6.337, 4.149, 10.128], [4.45, 6.41, 1.036], [2.298, 0.649, 10.051], [10.19, 5.492, 9.995], [4.581, 9.887, 2.184], [6.785, 0.979, 6.814], [10.095, 1.527, 5.238], [10.156, 4.181, 7.415]], "Zr": [[8.104, 7.352, 1.338], [3.941, 5.237, 6.775], [0.739, 2.073, 3.361], [3.16, 4.894, 2.147], [10.132, 8.929, 7.603], [5.8, 2.708, 0.77], [8.307, 4.71, 9.445], [7.63, 7.695, 5.076], [7.3, 4.723, 6.413], [1.971, 8.162, 9.323], [3.546, 0.61, 3.55], [4.656, 5.403, 9.981], [0.638, 7.117, 2.471], [2.236, 8.217, 4.975], [8.844, 4.338, 3.493], [8.705, 1.623, 1.62], [5.44, 2.36, 7.971], [7.824, 10.354, 9.978], [10.485, 5.936, 6.08], [4.177, 10.458, 9.292], [4.911, 6.765, 4.029], [10.083, 10.146, 4.747], [5.9, 2.832, 4.038], [6.671, 9.804, 2.808], [6.899, 7.562, 8.472]]}}, "run_times": ["melt and quench on the learned potential PET-MAD-S 1.6 (with VASP's single points, to correct its pressure), 6 runs (97 to 105 atoms): 6,334 to 11,297 s each on 4 vCPUs (AMD EPYC).", "r²SCAN+rVV10 relaxation in VASP, 6 runs (97 to 105 atoms): 307 to 902 s each on 16 vCPUs (AMD EPYC, Intel Xeon).", "r²SCAN response to a field in VASP, 4 runs (97 atoms): 846 to 2,171 s each on 16 vCPUs (AMD EPYC, Intel Xeon).", "r²SCAN+rVV10 force constants in VASP, 4 runs (97 atoms): 400 to 903 s each on 16 vCPUs (AMD EPYC, Intel Xeon).", "r²SCAN+rVV10 elastic constants in VASP, 6 runs (97 to 105 atoms): 472 to 1,446 s each on 16 vCPUs (AMD EPYC, Intel Xeon).", "HSE06 levels in VASP, 4 runs (97 atoms): 194 to 308 s each on 16 vCPUs (AMD EPYC, Intel Xeon).", "r²SCAN optical spectrum in VASP, 4 runs (97 atoms): 423 to 1,314 s each on 16 vCPUs (AMD EPYC, Intel Xeon)."]}